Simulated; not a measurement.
{"formula": "Ca3ZnAl4O10", "space_group": "Pca2_1", "property": "second-order optical susceptibility", "method": {"name": "r²SCAN perturbation theory to third order, for the electrons at low frequency with the ions held", "program": "The DFT code, with our own scripts for the figures over directions", "known_error": "In our tests on 17 crystals with gaps over 1.5 eV in r²SCAN, a main entry was typically 15% from the one measured with infrared light and at worst 3 times it, in NaNO₂, and small entries were far rougher."}, "notes": ["The response has local fields but no excitons, and keeps r²SCAN's own gap, which is about 4.3 eV on its k-mesh, though a mesh can miss the band edges.", "d is half of χ⁽²⁾, in Voigt's notation with x, y and z along a, b and c. Symmetry, and Kleinman's at low frequency, gives the entries that aren't listed, and all change sign in the inverted crystal.", "A powder's d is Kurtz and Perry's root mean square over orientations, which ignores phase matching. The largest d is a size, without its sign.", "Miller's ratio is the powder's d over the cube of the mean linear susceptibility.", "r²SCAN can make the gap of an oxide of Zn far too narrow and the electrons' response too large, as in our tests it made ZnO's d₃₃ three times what Zu et al. (arXiv:2304.14532) measured.", "The remaining notes are on the crystal's structure and ground state.", "The gap in r²SCAN is typically 20 to 30% too narrow, by our tests."], "values": {"powder_d_pm_per_V": 0.05, "largest_d_with_pump_and_harmonic_polarised_alike_pm_per_V": 0.08, "light_polarised_for_that_d": "at θ = 57° from z and φ = 90° from x", "d_pm_per_V": {"d32": 0.08, "d31": 0.03, "d33": -0.02}, "refractive_indices_for_light_polarised": {"along a": 1.715, "along b": 1.72, "along c": 1.714}, "miller_ratio_pm_per_V": 0.007}, "structure": {"cell": {"a": 16.749, "b": 5.124, "c": 10.688}, "sites": [["Ca", "4a", 0.1059, 0.2094, 0], ["Ca", "4a", 0.1096, 0.2089, 0.3517], ["Ca", "4a", 0.2087, 0.2294, 0.6612], ["Zn", "4a", 0.0797, 0.6485, 0.5221], ["Al", "4a", 0.0302, 0.1361, 0.6748], ["Al", "4a", 0.0754, 0.6338, 0.8207], ["Al", "4a", 0.1646, 0.764, 0.1718], ["Al", "4a", 0.248, 0.7038, 0.9209], ["O", "4a", 0.0045, 0.5098, 0.9235], ["O", "4a", 0.0579, 0.4666, 0.6806], ["O", "4a", 0.0716, 0.9293, 0.1721], ["O", "4a", 0.0719, 0.9749, 0.8078], ["O", "4a", 0.0851, 0.0151, 0.5471], ["O", "4a", 0.1656, 0.4272, 0.1715], ["O", "4a", 0.1697, 0.5087, 0.8622], ["O", "4a", 0.181, 0.4854, 0.4799], ["O", "4a", 0.212, 0.9115, 0.0408], ["O", "4a", 0.2143, 0.9076, 0.301]], "relaxed_in": "r²SCAN", "starting_structure": "a calculated one from the Materials Project"}, "ground_state": {"method": "r²SCAN", "program": "dft", "energy_above_hull_meV_per_atom": 9, "magnetic_order": "none"}, "run_times": {"this_property": ["r²SCAN DFPT Raman tensors and χ⁽²⁾ with their ground state (72 atoms, 6 k-points, 30-point k-mesh for the density and further k-points of its own for the field's response): 8.2 min on 16 vCPUs (Intel Xeon)."]}}